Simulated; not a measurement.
{"material": "amorphous SiO₂/largely crystalline HfO₂ with an oxide layer of 50% Gd and 50% Sm", "family": "dipole layers between amorphous silica and largely crystalline hafnia", "design": {"dopant": "Sm", "codopant": "Gd", "share": 50}, "added_cations_1e14_per_cm2": {"Gd": 3.63, "Sm": 3.63}, "method": "Learned potentials made this structure. NEP89 quenched the two films, and PET-MAD relaxed them, and then, with every mass set to 25 u, melted the middle of the stack at 5000 K, held it at 3200 K for 4.5 ps, cooled it to 1400 K in 9 ps and then to 100 K, and relaxed it. r²SCAN in VASP at 420 eV (PAW, Γ point, dipole correction) then relaxed it for up to 12 steps, towards 0.12 eV/Å. Atoms tagged 0 stayed where the potentials put them, and those tagged 2 moved as one body. A threshold shift is the vacuum step of a blank, which is the same stack with a layer of HfO₂, less this stack's. The learned potential is poor for open 4f shells, so it melted Y in place of Gd, and only the DFT relaxation tells the two apart. There Gd is trivalent, with its 4f electrons held in the core, so their levels are left out of the gap. The learned potential is poor for open 4f shells, so it melted Y in place of Sm, and only the DFT relaxation tells the two apart. There Sm is trivalent, with its 4f electrons held in the core, so their levels are left out of the gap. Our DFT code has no PAW file of Eu, Gd or Yb with 4f in the core, so VASP calculated these cells. The undoped ones are our DFT code's.", "check_against_measurements": "This method missed its check: for six elements, differences between mean shifts were 0.32 V off, where 0.25 was allowed and predicting no change gives 0.44. That supports a large change's direction, and not its size. The other quantities are unchecked. Measured with Gd alone, in other stacks: about −0.35 V from a cap of unknown dose, though +0.11 V without the gate's silicon overlayer (Caraveo-Frescas et al., Applied Physics Letters, 2012). No measured shift was compared for Sm.", "limits": "There is no silicon channel, gate metal or fixed charge, and the layer was put at the interface by hand. The potentials have no explicit long-range electrostatics. PET-MAD's energies favour large dipoles more than r²SCAN's do, so it probably exaggerates differences between layers. The slab's free faces can set its gap. The melt's height is fixed by an assumed volume for each oxide, which the added thickness mostly repeats.", "note": "This is one small glass. Its step scatters from glass to glass by 0.6 to 1.2 V, depending on the layer, so only the mean of many is a prediction. A state's shares are of its weight inside VASP's PAW spheres, and another division would give other shares.", "caution": "Some of these results are doubtful; see the notes after them.", "zero_of_the_shifts": "The blank only adds HfO₂ to HfO₂, which should shift nothing, yet its vacuum step lies 0.26 ± 0.05 V from that of the stack with no layer, for an unknown cause. So the zero of these shifts is unsure by about that much, and those from the blank were mostly more negative than the measured ones.", "threshold_shift_of_all_cells_V": {"mean": -0.564, "standard_error": 0.083, "cells": 127, "mean_from_the_stack_with_no_layer": -0.296}, "r2SCAN": {"vacuum_step_hafnia_less_silica_eV": -1.076, "slab_gap_eV": 4.086, "highest_filled_state_shares": {"Si": 0.0, "O": 0.9, "Hf": 0.02, "Sm": 0.01, "Gd": 0.06}, "lowest_empty_state_shares": {"Si": 0.02, "O": 0.22, "Hf": 0.5, "Sm": 0.03, "Gd": 0.23}, "threshold_shift_V": 0.114, "largest_force_left_eV_per_angstrom": 0.584, "dopants": {"Gd": {"effective_coordination_number": 4.78, "oxygen_bond_angstrom": 2.264, "share_of_its_oxygens_on_Si": 0.44, "share_of_its_oxygens_on_Hf": 0.61}, "Sm": {"effective_coordination_number": 6.32, "oxygen_bond_angstrom": 2.362, "share_of_its_oxygens_on_Si": 0.3, "share_of_its_oxygens_on_Hf": 0.7}}, "Si_O_Si_bridges": 42, "oxygens_on_one_Si": 12, "O_O_bonds": 0}, "structure_from_the_learned_potentials": {"cell_angstrom": [10.5, 10.5, 29.0], "elements": "Si O Si O O Si Si O Si O O O O Si O Si O O O O Si O Si O O Si Si Si O O O O Si O O Si O O O Si O O O Si O Si O O O O O O O Si Si O O O O O O O Si Si Si O Si O O Si O O Hf Hf Hf Hf Hf O O O Hf Hf O Hf Hf O O O O O O Hf O O O O O O Hf Hf O Hf O O O O O O Hf O O O Hf O Hf O Hf Hf O O O O O Hf O Hf O O O O O Hf Hf O Hf Hf O O O O O O O O Sm O O Sm Gd Sm O Gd Gd O O O O O O O O O Sm Gd", "tags": "11110010100100000000010111100001010100101010001010110011000111111111001122212222211122112112121211111212111212122212112122121212122112212111212211111111111111111111", "positions_angstrom": [[7.323, 4.836, 9.132], [4.252, 3.512, 11.753], [9.822, 2.848, 13.086], [8.849, 2.645, 14.415], [0.617, 8.298, 5.764], [5.634, 7.336, 8.445], [5.822, 4.005, 11.736], [6.863, 6.361, 8.894], [10.339, 8.172, 11.632], [8.092, 10.269, 7.841], [0.619, 5.64, 5.9], [5.044, 7.958, 9.786], [3.835, 1.949, 5.274], [0.667, 4.243, 6.73], [4.625, 6.351, 7.619], [8.202, 0.136, 6.246], [4.425, 3.103, 7.516], [7.179, 9.641, 5.434], [0.771, 4.534, 8.328], [8.822, 2.155, 8.475], [4.677, 1.736, 8.354], [6.37, 3.996, 10.171], [8.435, 2.931, 7.108], [2.522, 8.569, 9.651], [6.581, 3.049, 12.764], [5.12, 6.838, 12.822], [3.303, 3.254, 10.48], [1.352, 7.004, 6.36], [7.817, 1.752, 6.123], [5.42, 7.312, 5.273], [9.778, 3.491, 6.408], [10.499, 8.388, 10.021], [3.579, 0.453, 5.917], [7.432, 0.073, 13.122], [2.006, 3.444, 6.297], [3.797, 8.518, 10.651], [9.753, 10.49, 5.766], [1.272, 7.04, 7.994], [3.817, 7.442, 11.962], [5.799, 8.831, 5.839], [4.046, 9.963, 11.241], [2.869, 7.014, 5.812], [0.744, 2.979, 13.776], [7.788, 0.97, 8.889], [6.238, 1.427, 8.678], [0.658, 9.84, 6.262], [8.753, 5.025, 9.883], [2.009, 0.063, 5.707], [3.11, 4.703, 9.666], [0.725, 9.852, 7.871], [7.953, 0.442, 10.424], [9.338, 6.849, 11.894], [3.978, 0.544, 7.495], [3.627, 3.347, 6.12], [0.262, 6.355, 16.153], [9.552, 1.529, 12.157], [5.976, 8.555, 7.432], [4.214, 4.76, 5.521], [7.401, 4.099, 7.631], [9.977, 7.764, 15.58], [1.082, 8.181, 12.609], [3.91, 1.965, 9.741], [9.612, 5.37, 11.21], [1.477, 4.524, 9.762], [8.541, 0.303, 11.939], [5.874, 5.578, 12.156], [1.124, 8.492, 8.853], [9.378, 4.194, 12.27], [4.566, 9.791, 5.356], [4.319, 6.324, 6.016], [0.664, 5.524, 10.732], [1.662, 3.08, 10.581], [6.77, 4.676, 22.196], [9.358, 2.923, 23.294], [4.107, 9.925, 23.287], [5.17, 6.426, 19.565], [9.36, 9.923, 23.292], [8.211, 1.176, 23.72], [5.361, 6.424, 21.711], [2.639, 6.425, 21.907], [1.524, 4.676, 22.198], [10.208, 6.47, 19.598], [1.204, 3.143, 17.975], [10.336, 2.95, 19.538], [9.357, 6.422, 23.294], [5.401, 4.679, 23.67], [1.289, 7.994, 19.987], [1.234, 4.744, 20.034], [0.151, 8.178, 23.66], [4.008, 8.233, 19.76], [3.565, 3.86, 16.992], [1.524, 8.176, 22.19], [9.097, 9.805, 17.76], [8.209, 4.676, 23.722], [3.802, 9.88, 17.813], [0.15, 4.671, 23.668], [8.88, 6.669, 18.008], [1.212, 1.232, 20.003], [2.551, 8.216, 18.306], [5.037, 10.063, 19.602], [6.493, 1.183, 20.088], [6.773, 8.171, 22.192], [9.778, 5.062, 16.183], [2.636, 2.928, 21.91], [9.24, 4.643, 19.579], [0.859, 0.886, 16.137], [6.44, 10.006, 18.18], [0.112, 2.918, 21.712], [5.293, 3.023, 19.668], [7.891, 6.422, 21.9], [6.523, 8.061, 19.933], [5.358, 2.934, 21.711], [6.774, 1.176, 22.192], [2.636, 9.927, 21.899], [10.205, 9.969, 19.704], [5.4, 1.177, 23.659], [7.715, 1.265, 18.18], [7.639, 8.18, 18.142], [8.21, 8.169, 23.72], [9.153, 1.176, 19.731], [7.886, 2.928, 21.906], [2.96, 8.18, 23.717], [9.155, 8.268, 19.855], [4.107, 2.927, 23.297], [1.13, 9.824, 18.269], [1.521, 1.176, 22.193], [6.516, 2.899, 18.142], [2.96, 1.174, 23.718], [3.613, 6.503, 17.874], [0.109, 9.927, 21.706], [5.401, 8.176, 23.663], [0.244, 9.586, 16.473], [6.829, 2.477, 14.745], [2.96, 4.679, 23.727], [4.109, 6.426, 23.296], [2.438, 4.81, 18.312], [5.36, 9.922, 21.704], [4.178, 9.235, 14.5], [1.579, 6.044, 15.289], [6.446, 4.774, 20.086], [0.116, 6.421, 21.713], [3.953, 4.616, 19.628], [0.15, 1.171, 23.666], [7.883, 9.923, 21.91], [2.355, 1.214, 18.055], [7.109, 8.519, 16.007], [4.037, 1.398, 19.433], [7.951, 4.684, 17.671], [5.164, 10.345, 12.965], [2.535, 7.746, 14.191], [1.937, 8.558, 16.283], [8.035, 8.364, 14.078], [4.842, 5.398, 16.159], [9.312, 9.355, 12.174], [0.935, 6.451, 17.798], [9.154, 2.695, 17.698], [5.211, 1.279, 14.644], [6.222, 8.024, 12.998], [6.574, 4.183, 15.728], [4.416, 6.377, 14.222], [6.246, 6.404, 17.81], [7.285, 1.08, 16.208], [0.12, 2.986, 15.837], [5.438, 10.09, 16.117]]}, "structure_after_r2SCAN": {"cell_angstrom": [10.5, 10.5, 29.0], "elements": "Si O Si O O Si Si O Si O O O O Si O Si O O O O Si O Si O O Si Si Si O O O O Si O O Si O O O Si O O O Si O Si O O O O O O O Si Si O O O O O O O Si Si Si O Si O O Si O O Hf Hf Hf Hf Hf O O O Hf Hf O Hf Hf O O O O O O Hf O O O O O O Hf Hf O Hf O O O O O O Hf O O O Hf O Hf O Hf Hf O O O O O Hf O Hf O O O O O Hf Hf O Hf Hf O O O O O O O O Sm O O Sm Gd Sm O Gd Gd O O O O O O O O O Sm Gd", "tags": "11110010100100000000010111100001010100101010001010110011000111111111001122212222211122112112121211111212111212122212112122121212122112212111212211111111111111111111", "positions_angstrom": [[7.314, 4.845, 9.101], [4.216, 3.17, 11.74], [9.714, 3.074, 12.996], [8.779, 3.11, 14.356], [0.617, 8.298, 5.764], [5.634, 7.336, 8.445], [5.701, 3.973, 11.653], [6.863, 6.361, 8.894], [10.247, 8.302, 11.562], [8.092, 10.269, 7.841], [0.619, 5.64, 5.9], [5.024, 7.959, 9.766], [3.835, 1.949, 5.274], [0.667, 4.243, 6.73], [4.625, 6.351, 7.619], [8.202, 0.136, 6.246], [4.425, 3.103, 7.516], [7.179, 9.641, 5.434], [0.771, 4.534, 8.328], [8.822, 2.155, 8.475], [4.677, 1.736, 8.354], [6.322, 4.034, 10.131], [8.435, 2.931, 7.108], [2.518, 8.655, 9.663], [6.578, 3.056, 12.633], [5.024, 6.91, 12.819], [3.201, 3.148, 10.461], [1.352, 7.004, 6.36], [7.817, 1.752, 6.123], [5.42, 7.312, 5.273], [9.778, 3.491, 6.408], [10.452, 8.466, 9.956], [3.579, 0.453, 5.917], [7.296, 0.214, 13.076], [2.006, 3.444, 6.297], [3.833, 8.638, 10.625], [9.753, 10.49, 5.766], [1.272, 7.04, 7.994], [3.798, 7.636, 11.962], [5.799, 8.831, 5.839], [4.201, 10.09, 11.134], [2.869, 7.014, 5.812], [0.667, 3.371, 13.554], [7.788, 0.97, 8.889], [6.238, 1.427, 8.678], [0.658, 9.84, 6.262], [8.779, 5.074, 9.741], [2.009, 0.063, 5.707], [3.104, 4.654, 9.754], [0.725, 9.852, 7.871], [7.916, 0.534, 10.435], [9.307, 6.951, 11.766], [3.978, 0.544, 7.495], [3.627, 3.347, 6.12], [0.112, 7.088, 16.115], [9.458, 1.64, 12.26], [5.976, 8.555, 7.432], [4.214, 4.76, 5.521], [7.401, 4.099, 7.631], [9.95, 8.501, 15.49], [1.025, 8.379, 12.484], [3.794, 1.887, 9.676], [9.572, 5.487, 11.09], [1.452, 4.531, 9.767], [8.46, 0.424, 11.95], [5.43, 5.484, 12.129], [1.134, 8.515, 8.848], [9.178, 4.314, 12.095], [4.566, 9.791, 5.356], [4.319, 6.324, 6.016], [0.654, 5.551, 10.711], [1.562, 3.042, 10.532], [6.622, 5.502, 22.038], [9.21, 3.748, 23.136], [3.959, 10.751, 23.129], [5.001, 7.223, 19.454], [9.212, 10.748, 23.134], [8.063, 2.002, 23.562], [5.213, 7.249, 21.553], [2.491, 7.25, 21.748], [1.376, 5.501, 22.04], [10.044, 7.306, 19.501], [0.998, 4.042, 17.861], [10.159, 3.696, 19.404], [9.209, 7.247, 23.135], [5.253, 5.504, 23.512], [1.13, 8.838, 19.842], [1.11, 5.601, 19.935], [0.003, 9.003, 23.502], [3.864, 9.03, 19.619], [3.539, 4.317, 17.335], [1.376, 9.002, 22.032], [9.018, 10.57, 17.616], [8.061, 5.501, 23.564], [3.723, 10.65, 17.682], [0.002, 5.497, 23.51], [8.736, 7.49, 17.934], [1.056, 2.072, 19.834], [2.433, 9.031, 18.179], [4.913, 10.846, 19.484], [6.36, 2.021, 19.942], [6.625, 8.996, 22.034], [9.502, 5.907, 16.018], [2.488, 3.753, 21.752], [9.154, 5.438, 19.491], [0.778, 1.665, 15.972], [6.344, 10.785, 18.104], [-0.036, 3.743, 21.554], [5.067, 3.833, 19.497], [7.743, 7.247, 21.742], [6.374, 8.843, 19.81], [5.21, 3.759, 21.553], [6.626, 2.001, 22.034], [2.488, 10.752, 21.741], [10.118, 10.763, 19.539], [5.252, 2.003, 23.501], [7.555, 2.04, 18.099], [7.53, 9.009, 18.067], [8.062, 8.994, 23.562], [9.009, 1.935, 19.612], [7.738, 3.753, 21.747], [2.812, 9.005, 23.559], [9.016, 9.111, 19.754], [3.959, 3.753, 23.138], [1.052, 10.63, 18.109], [1.373, 2.001, 22.034], [6.3, 3.633, 17.971], [2.812, 2.0, 23.56], [3.415, 7.241, 17.775], [-0.039, 10.752, 21.548], [5.253, 9.002, 23.505], [0.17, 10.383, 16.338], [6.765, 3.082, 14.733], [2.812, 5.504, 23.569], [3.961, 7.252, 23.138], [2.266, 5.608, 18.321], [5.212, 10.747, 21.546], [4.255, 9.906, 14.149], [1.468, 6.548, 15.392], [6.304, 5.549, 19.908], [-0.032, 7.246, 21.555], [3.782, 5.484, 19.652], [0.002, 1.996, 23.508], [7.735, 10.748, 21.752], [2.338, 2.128, 17.842], [6.963, 9.16, 16.022], [3.9, 2.133, 19.442], [7.784, 5.464, 17.634], [5.074, 11.314, 12.703], [2.518, 8.311, 14.122], [1.876, 9.321, 16.152], [7.903, 8.694, 14.146], [4.718, 5.882, 16.188], [9.224, 9.478, 12.134], [0.748, 7.234, 17.727], [9.003, 3.441, 17.594], [5.064, 2.022, 14.613], [6.368, 7.76, 13.023], [6.488, 4.85, 15.521], [4.216, 6.704, 14.237], [6.029, 7.115, 17.695], [7.142, 1.738, 16.132], [0.078, 3.877, 15.647], [5.281, 10.748, 15.965]]}, "notes_on_the_results": {"known_limit": "Where our DFT code holds a lanthanide's 4f shell in the core, it uses pslibrary's PAW files with an added f projector. That projector was set by agreement with VASP, so a repeat in VASP isn't wholly independent. "}, "run_times": ["melt and quench of 2 cells with the learned potential PET-MAD, 64 runs (164 atoms): 3,923 to 6,856 s each on 4 vCPUs (AMD EPYC).", "r²SCAN relaxation in VASP, 127 runs (164 atoms): 1,276 to 7,498 s each on 16 vCPUs (AMD EPYC, Intel Xeon).", "HSE06 single point in VASP, 4 runs (164 atoms): 1,474 to 2,266 s each on 16 vCPUs (AMD EPYC)."]}